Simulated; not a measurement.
{"step": "CH3OH* → CH3O* + H*", "covered_by": "(EtCp)*, 2 in the cell, or 1.3 a nm²", "abbreviations": {"EtCp": "ethylcyclopentadienyl, C7H9"}, "face": "Ru(0001)", "about": "Part of a network of reactions for the thermal atomic layer deposition of Ru on itself. The slab was cut from the crystal at rev-vdW-DF2's lattice (a = 2.711, c = 4.276 Å), and is 6.4 Å thick, with its lowest 50% of atoms held. In rev-vdW-DF2's tests of this slab with Cl, CO and an adatom, a finer k-mesh than the energies' moved an energy of adsorption by up to 0.01 eV (0.5%), a wider cell (where the site was the same) by 0.01 eV (0.6%), and more held layers by 0.07 eV (3.3%), where the percentages are of those energies' mean size.", "method": "Plane-wave PAW DFT in our DFT code. rev-vdW-DF2 made the structures and vibrations, from starts that learned potentials proposed, and r²SCAN+rVV10, optB88-vdW and RPBE are single points on those structures. optB88-vdW is close kin to rev-vdW-DF2, so their agreement shows little. RPBE has no dispersion, so it binds large fragments too weakly, to the slab and to each other. A star marks what is adsorbed. Energies are electronic, with no zero-point energy unless they say so. PET-MAD ran with D3 dispersion. The slab is Ru100, with its lowest 50 atoms held, in a cell of 1.59 nm² by 25 Å, with a dipole correction. Its k-mesh is 2×2 shifted for structures and 3×3 shifted for energies, which are extrapolated from a Gaussian smearing of 0.2 eV. Each energy had a search for lower electronic states. rev-vdW-DF2's also tested for a magnet, and the other methods have spin only where it found one. In a bond or a structure the slab's atoms are marked (s) and the layer's (l), and z is from the slab's highest atom under the layer alone. Atoms count as bonded within 1.22 times the sum of their covalent radii plus 0.1 Å, and hollows of different stacking aren't told apart. Wavenumbers are with the slab held still, so by the reduced mass the stretch of a bond to one of its atoms is too low, by up to about half where that atom is much the lighter. The layer is held still too, so the stretch of a heavy atom's bond to one of its light atoms can be several times too low. The layer's copies are spectators, and whatever the equation names is added to them. Every structure has that same count, which stay whole on the slab but are arranged anew, and its energy is taken against the layer alone, as its own search arranged it, which needn't be the lowest way. What is added can squeeze the spectators into the rest of a small cell, which can cost more than on a wide face at this coverage. Only a metal atom that is added, bare or in a complex, may bond to spectators, and not if one of its ligands is their like. Any other bond to one counts as another species, and so as another step. Whether such a layer would form, or last at a process's temperature, isn't tested here. Each reactant and product is at its lowest found, in a cell of its own with the whole layer.", "the_layer_alone_in_rev-vdW-DF2": {"copies_by_their_bonds": {"C to 1 Ru (×5)": 2}}, "search": "The learned potential PET-MAD began 18 scans and 40 guesses with the bonds half made, tried tops in 64 further arrangements of the spectators, and refined the lowest. DFT tried 3 of its lowest paths, and a lower one may exist. Moves between sites, of the spectators too, are taken to be faster than the step.", "known_errors": ["Against 15 barriers of small molecules on Ru, Rh, Ir and NiAl, derived from measurements (three are those of functionals that match molecular beams, one of them RPBE), the mean absolute error was 0.41 eV (46% of the mean size) in rev-vdW-DF2, 0.50 (55%) in r²SCAN+rVV10, 0.35 (39%) in optB88-vdW and 0.16 (18%) in RPBE. On average rev-vdW-DF2 put the 7 from the gas 0.56 eV (77%) too low, the 5 splittings on the surface 0.29 eV (31%) too low and the 3 recombinations 0.28 eV (22%) too high. In rev-vdW-DF2, 29 differences between them of over 0.2 eV (0.87 on average) were 58% off, and 86% had the right sign. So rev-vdW-DF2 missed our pass mark (0.2 eV and 25%, with differences under 50% off and 85% right in sign). RPBE met it. Trends between faces are barely tested. No measured case had a halogen, a precursor or a large ligand, or was on Mo or a silicide.", "That check is of clean faces. Among spectators only two values were checked, water's binding among O on Ru and CO's barrier to burning among O on Rh (with 0.44 of a layer, against the measured 0.5), and the mean absolute error was 0.18 eV (20% of the mean size) in rev-vdW-DF2, 0.33 (37%) in r²SCAN+rVV10, 0.18 (21%) in optB88-vdW and 0.27 (30%) in RPBE. These are too few for a pass.", "A lower arrangement may exist. A fragment that is no step's reactant has seldom had such a start.", "Of 161 random states and tops on covered faces, a search twice as long from another seed found one lower by over 0.1 eV for 29 (18%), by 1.12 eV at most, and only a higher one for 25. It found one for 1 of the 2 that had none.", "In 14 random cases with no spin in the narrower cells, VASP's r²SCAN+rVV10 gave the saddles' heights over their two ends within 0.008 eV of this program's on average (1.0% of their mean size), and 0.04 eV at worst."], "outcome": "The top is a saddle that was converged on DFT's forces, with a negative curvature along its mode. DFT relaxations from its two sides gave the structures before and after it. Those could stop at 0.05 eV/Å, so either may be a shelf and no true minimum.", "top_above_the_reactants_eV": {"covered": {"rev-vdW-DF2": 0.54, "r²SCAN+rVV10": 0.57, "optB88-vdW": 0.58, "RPBE": 0.86, "range": "0.32 eV, 50% of their mean size (0.04 eV without RPBE)"}, "clean": {"rev-vdW-DF2": 0.74, "r²SCAN+rVV10": 0.8, "optB88-vdW": 0.78, "RPBE": 0.84}}, "top_above_the_free_molecule_eV": {"covered": {"rev-vdW-DF2": -0.11, "r²SCAN+rVV10": -0.23, "optB88-vdW": -0.11, "RPBE": 0.83, "range": "1.06 eV, 331% of their mean size (0.12 eV without RPBE)", "signs": "differ, but only by RPBE's"}, "clean": {"rev-vdW-DF2": -0.02, "r²SCAN+rVV10": -0.11, "optB88-vdW": 0.0, "RPBE": 0.72}}, "top_above_the_products_eV": {"covered": {"rev-vdW-DF2": 1.17, "r²SCAN+rVV10": 1.31, "optB88-vdW": 1.18, "RPBE": 0.91, "range": "0.40 eV, 35% of their mean size (0.14 eV without RPBE)"}, "clean": {"rev-vdW-DF2": 1.43, "r²SCAN+rVV10": 1.57, "optB88-vdW": 1.43, "RPBE": 1.3}}, "reaction_energy_eV": {"covered": {"rev-vdW-DF2": -0.63, "r²SCAN+rVV10": -0.74, "optB88-vdW": -0.6, "RPBE": -0.05, "range": "0.69 eV, 137% of their mean size (0.14 eV without RPBE)", "signs": "agree"}, "clean": {"rev-vdW-DF2": -0.69, "r²SCAN+rVV10": -0.77, "optB88-vdW": -0.65, "RPBE": -0.46}}, "rise_of_the_top_from_the_clean_face_eV": {"rev-vdW-DF2": -0.09, "r²SCAN+rVV10": -0.12, "optB88-vdW": -0.11, "RPBE": 0.12, "range": "0.24 eV, 218% of their mean size (0.03 eV without RPBE)", "signs": "differ, but only by RPBE's"}, "rates": {"about": "By transition-state theory, at kT/h over the highest in free energy of the top and the two sides, with no tunnelling, diffusion or count of equivalent paths. Where two fragments meet, a constant is per site, and is to be multiplied by both coverages. The adsorbate's atoms vibrate harmonically on a rigid slab, with imaginary modes and those under 50 cm⁻¹ raised to that, which understates the entropy of what is loosely bound. They leave out the layer's own vibrations and the entropy of its arrangements.", "°C": [200, 300, 400], "forward": {"rev-vdW-DF2_zero_point_change_to_the_top_eV": -0.23, "rev-vdW-DF2_prefactor_over_the_top_at_300_°C_per_s": "1.3e+12", "log10_rate_constant_per_s": {"rev-vdW-DF2": [8.8, 9.4, 9.9], "r²SCAN+rVV10": [8.5, 9.1, 9.6], "optB88-vdW": [8.4, 9.1, 9.6], "RPBE": [5.4, 6.6, 7.5], "range": [3.4, 2.8, 2.4], "range_without_RPBE": [0.4, 0.3, 0.3]}}, "backward": {"rev-vdW-DF2_zero_point_change_to_the_top_eV": -0.1, "rev-vdW-DF2_prefactor_over_the_top_at_300_°C_per_s": "1.5e+13", "log10_rate_constant_per_s": {"rev-vdW-DF2": [1.7, 3.8, 5.2], "r²SCAN+rVV10": [0.2, 2.5, 4.2], "optB88-vdW": [1.6, 3.7, 5.2], "RPBE": [4.5, 6.0, 7.2], "range": [4.3, 3.5, 3.0], "range_without_RPBE": [1.5, 1.3, 1.0]}}, "from_the_gas": {"about": "Of an ideal gas that is trapped at every collision, and then either leaves or takes this step, on 15 sites a nm². It assumes a free way to where the path begins, which may be a ready hole in the layer, so the real chance may be orders of magnitude lower.", "collisions_per_site_and_s_at_10_Pa": [14000.0, 13000.0, 12000.0], "log10_chance_per_collision_if_the_way_in_is_free": {"rev-vdW-DF2": [-0.9, -1.3, -1.5], "r²SCAN+rVV10": [-0.1, -0.4, -0.7], "optB88-vdW": [-0.9, -1.3, -1.5], "RPBE": [-10.9, -9.6, -8.6], "range": [10.8, 9.2, 7.9], "range_without_RPBE": [0.8, 0.9, 0.8]}}}, "in_rev-vdW-DF2": {"apart": {"CH3OH*": "O to 1 Ru", "CH3O*": "O to 3 Ru", "H*": "H to 3 Ru"}, "along_the_path": {"before": {"eV_against_the_top_on_the_structures_mesh": -0.53, "parting_O5–H6_Å": 0.99, "bonded": "O to 1 Ru"}, "top": {"eV_against_the_top_on_the_structures_mesh": 0.0, "parting_O5–H6_Å": 1.41, "bonded": "O to 1 Ru; H to 1 Ru"}, "after": {"eV_against_the_top_on_the_structures_mesh": -1.06, "parting_O5–H6_Å": 2.93, "bonded": "O to 2 Ru; H to 3 Ru"}}, "at_the_top": {"bonds_to_the_slab_Å": {"O5–Ru(s)": [2.16], "H6–Ru(s)": [1.93]}, "own_bonds_Å": {"C1–H2": 1.1, "C1–H3": 1.12, "C1–H4": 1.1, "C1–O5": 1.41}, "bader_charge_e": -0.39, "bader_charges_e": {"C1": 0.5, "H2": -0.01, "H3": -0.01, "H4": 0.01, "O5": -0.99, "H6": 0.11}, "work_function_eV": {"the_layer_alone": 4.08, "with_it": 4.02}, "wavenumbers_cm-1": "1115i 88 111 183 205 255 324 620 850 1004 1105 1115 1382 1393 1412 2704 2895 2941", "to_the_nearest_spectators_Å": ["O5–H(l) 2.13", "H2–H(l) 2.42"], "structure_Å": "C1 0.00 0.00 2.79; H2 -0.97 0.51 2.92; H3 -0.20 -0.97 2.27; H4 0.43 -0.24 3.78; O5 0.90 0.81 2.07; H6 1.79 0.06 1.28; Ru(s) 0.59 1.05 -0.06; Ru(s) 2.01 -1.29 -0.08; H(l) 2.27 2.37 2.51; H(l) -2.50 2.34 2.48"}}, "notes": ["Some of the clean face's values are from a cell of another width."], "doubts": ["The barrier to getting through the layer from the gas has no estimate here, and may be what limits this step."], "run_times": ["a search for a fragment's layers with the learned potential PET-MAD (244 atoms): 4,527 s on 16 vCPUs (AMD EPYC).", "anneals by molecular dynamics, and relaxations with a learned potential, and not DFT (132 atoms): 118 s on one shared H100.", "relaxations with a learned potential, and not DFT (132 atoms): 2 s on one shared H100.", "rev-vdW-DF2 relaxation of a slab in our DFT code, 4 runs (132 atoms): 571 to 856 s each on 16 vCPUs (AMD EPYC).", "rev-vdW-DF2 single point on a slab in our DFT code, with a search for lower electronic states, 4 runs (132 to 138 atoms): 70 to 994 s each on 16 vCPUs (AMD EPYC, Intel Xeon).", "a search for a fragment's poses with the learned potential PET-MAD (106 atoms): 218 s on 16 vCPUs (AMD EPYC).", "a search for a step's saddles with the learned potential PET-MAD, 2 runs (106 to 138 atoms): 731 to 910 s each on 16 vCPUs (Intel Xeon).", "a search for a fragment's poses among spectators with the learned potential PET-MAD (138 atoms): 512 s on 16 vCPUs (AMD EPYC).", "rev-vdW-DF2 search for a saddle and its ends in our DFT code, with the learned potential PET-MAD choosing the steps (138 atoms): 2,879 s on 16 vCPUs (Intel Xeon).", "r²SCAN+rVV10 single point on a slab in our DFT code, with a search for lower electronic states, 2 runs (132 to 138 atoms): 409 to 1,544 s each on 16 vCPUs (AMD EPYC, Intel Xeon).", "optB88-vdW single point on a slab in our DFT code, with a search for lower electronic states, 2 runs (132 to 138 atoms): 160 to 393 s each on 16 vCPUs (AMD EPYC, Intel Xeon).", "RPBE single point on a slab in our DFT code, with a search for lower electronic states, 2 runs (132 to 138 atoms): 130 to 172 s each on 16 vCPUs (Intel Xeon).", "rev-vdW-DF2 force constants of an adsorbate by finite differences in our DFT code (138 atoms): 1,166 s on 16 vCPUs (AMD EPYC)."]}